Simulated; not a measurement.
{"formula": "HfNiRhPt", "space_group": "Pmmm", "property": "relaxed structure and formation energy", "method": {"name": "r²SCAN", "program": "dft", "known_error": "On magnetic metals in our tests, it missed measured formation enthalpies by 0.08 eV per atom and volumes by 2% on average. Its competing phases and elements may have used any of our builds. Put on one zero, their energies agreed within 0.13 meV per atom in nine of ten, but about one magnetic run in fifty ended in another state."}, "notes": ["A learned potential took the relaxation's first steps, and DFT finished it. No distortion of lower symmetry was looked for, except any that an order of spins or orbitals brings, so the crystal may be unstable against one.", "The values with spin–orbit coupling rest on a further run, with no atom moved and the spins started along c. All the others leave it out.", "The hull is built from a list of measured and predicted phases of these elements, in the same method. Most of those were relaxed by a learned potential and then loosely by DFT, which in a few left the potential's cell as it was.", "In our tests the cohesive energies of 22 transition metals missed by 0.4 eV per atom on average, and a compound carries its elements' errors in proportion.", "The states at the Fermi level are averaged over about 0.1 eV.", "The formation energy is relative to hcp Hf, ferromagnetic fcc Ni, fcc Rh and fcc Pt.", "Our list of phases has no other structure of this formula, so none was compared.", "r²SCAN can give a metal moments that are too large, or that the real one lacks, and can choose the wrong order."], "values": {"formation_energy_eV_per_atom": -0.873, "energy_above_hull_meV_per_atom": 0, "cohesive_energy_eV_per_atom": 6.41, "band_gap_eV": 0.0, "states_at_fermi_level_per_eV_per_atom": 0.42, "unenhanced_sommerfeld_coefficient_mJ_per_K2_per_mol_of_atoms": 1.0, "density_g_per_cm3": 15.16, "volume_Å3_per_atom": 14.65, "magnetic_order": "ferromagnetic", "kind_of_order_is_decided_in_this_method": true, "net_moment_μB_per_formula_unit": 0.65, "formation_energy_with_spin_orbit_eV_per_atom": -0.869, "band_gap_with_spin_orbit_eV": 0.0, "states_at_fermi_level_with_spin_orbit_per_eV_per_atom": 0.42, "dimensions_of_bonding": 3, "is_polar": false, "nearest_neighbours_Å": {"Hf–Rh": 2.7, "Ni–Pt": 2.7}, "neighbours": {"Hf": "4 Rh at 2.70 Å, 4 Pt at 2.76 Å and 4 Ni at 2.78 Å [cuboctahedron]", "Ni": "4 Pt at 2.70 Å, 4 Rh at 2.76 Å and 4 Hf at 2.78 Å [cuboctahedron]", "Rh": "4 Hf at 2.70 Å, 4 Ni at 2.76 Å and 4 Pt at 2.78 Å [cuboctahedron]", "Pt": "4 Ni at 2.70 Å, 4 Hf at 2.76 Å and 4 Rh at 2.78 Å [cuboctahedron]"}, "shortest_distances_of_other_pairs_Å": {"Hf–Hf": 3.79, "Ni–Ni": 3.79, "Rh–Rh": 3.79, "Pt–Pt": 3.79}, "lowest_mixture_of_other_formulas": [{"formula": "HfNi2Pt", "space_group": "Cmcm", "share_of_atoms": 0.5, "formation_energy_eV_per_atom": -0.748, "structure_is_by_analogy": true}, {"formula": "HfRh2Pt", "space_group": "P4/mmm", "share_of_atoms": 0.5, "formation_energy_eV_per_atom": -0.955, "structure_is_from": "Alexandria"}], "energy_above_that_mixture_meV_per_atom": -21}, "structure": {"cell": {"a": 3.793, "b": 3.856, "c": 4.007}, "sites": [["Hf", "1a", 0, 0, 0], ["Ni", "1g", 0, 0.5, 0.5], ["Rh", "1f", 0.5, 0.5, 0], ["Pt", "1d", 0.5, 0, 0.5]], "relaxed_in": "r²SCAN", "before_relaxation": {"source": "a calculated one from the Alexandria database", "space_group": "Pmmm", "cell": {"a": 3.833, "b": 3.89, "c": 4.023}, "sites": [["Hf", "1a", 0, 0, 0], ["Ni", "1g", 0, 0.5, 0.5], ["Rh", "1f", 0.5, 0.5, 0], ["Pt", "1d", 0.5, 0, 0.5]]}}, "notes_on_the_results": {"notes": ["The relaxed crystal is itself among the listed phases, one from Alexandria."]}, "run_times": {"relaxation_and_ground_state": ["The learned potential PET-OMat, first guess at the structure, which DFT may not use (4 atoms): 13 s on 4 vCPUs (AMD EPYC).", "r²SCAN single point, 12 runs: from 5 s (4 atoms, 150 k-points, spin-polarised) to 44 s (8 atoms, 350 k-points, spin-polarised, light settings) on 4 vCPUs (AMD EPYC), summing to 3.9 min.", "r²SCAN single point, 2 runs (8 atoms, spin-polarised): 12 s (384 k-points, light settings) and 31 s (12×12×12 k-mesh) on 16 vCPUs (AMD EPYC).", "r²SCAN relaxation, 3 runs (spin-polarised): from 13 s (4 atoms, 640 k-points, 5 steps) to 71 s (8 atoms, 12×12×12 k-mesh, 5 steps) on 16 vCPUs (AMD EPYC), summing to 2.0 min.", "r²SCAN single point, 3 runs (8 atoms, spin-polarised, light settings): from 78 s (360 k-points) to 90 s (392 k-points) on 4 vCPUs (AMD EPYC), summing to 4.3 min.", "r²SCAN single point (8 atoms, 360 k-points, spin-polarised, light settings): 48 s on 16 vCPUs (AMD EPYC).", "r²SCAN single point with band energies (4 atoms, 3,456 k-points, bands at 576 k-points, spin-polarised): 20 s on 16 vCPUs (AMD EPYC).", "r²SCAN single point with density of states (4 atoms, 2,662 k-points, spin-polarised): 19 s on 16 vCPUs (AMD EPYC).", "r²SCAN+SOC single point with density of states (4 atoms, 2,662 k-points): 39 s on 16 vCPUs (AMD EPYC).", "Together these used 1.8 vCPU-hours."]}}